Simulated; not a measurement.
{"formula": "Na2YbP2O7", "space_group": "P-1", "property": "refractive index and optical absorption", "method": {"name": "r²SCAN by independent particles, moved to HSE06's gap, without excitons, local fields, phonons or spin–orbit coupling", "program": "dft"}, "notes": ["Optical spectrum by independent particles, in the DFT code with r²SCAN, without excitons, local fields, phonons or spin–orbit coupling. Every transition is moved up by 1.91 eV, which makes the least direct gap 2.00 eV, as in HSE06. That is also its band gap.", "The remaining notes are on the crystal's structure and ground state.", "r²SCAN binds trivalent Yb too weakly, by about 0.6 eV for each Yb atom beyond its usual error, and divalent YbCl₂ by 0.4, in our tests against measurement.", "r²SCAN puts ytterbium's filled 4f states too high, so the real gap may be much wider than r²SCAN's."], "caution": "Some of these results are doubtful; see the notes after them.", "structure": {"cell": {"a": 5.414, "b": 7.139, "c": 8.858, "alpha": 68.79, "beta": 89.29, "gamma": 88.83}, "sites": [["Na", "2i", 0.2311, 0.202, 0.0193], ["Na", "2i", 0.2639, 0.126, 0.4475], ["Yb", "2i", 0.263, 0.7391, 0.2847], ["P", "2i", 0.2111, 0.576, 0.6917], ["P", "2i", 0.2524, 0.8871, 0.8262], ["O", "2i", 0.0423, 0.0007, 0.7156], ["O", "2i", 0.0637, 0.4374, 0.3362], ["O", "2i", 0.2192, 0.8755, 0], ["O", "2i", 0.2297, 0.6529, 0.8437], ["O", "2i", 0.3389, 0.7313, 0.5481], ["O", "2i", 0.3397, 0.3717, 0.7551], ["O", "2i", 0.4916, 0.0468, 0.2412]], "relaxed_in": "r²SCAN", "starting_structure": "a guess, made by putting other elements into another crystal's structure, and relaxing or resizing it with learned potentials"}, "values": {"refractive_index_at_589_nm": null, "onset_of_direct_absorption_at_1_per_μm_eV": null}, "ground_state": {"method": "r²SCAN", "program": "dft", "energy_above_hull_meV_per_atom": 56, "magnetic_order": "none"}, "notes_on_the_results": {"notes": ["The unshifted direct gap is under 0.15 eV. The dipoles grow as one over that gap, and a shift doesn't shrink them, so the absorption near the edge can be far too high. So none of the figures in these notes is given as a value.", "The transition across r²SCAN's least direct gap, at Γ, is forbidden or nearly so: its Kane energy 2|p|²/m is under 0.01 eV. No transition at that point up to 3.0 eV higher has a mean Kane energy of 1 eV.", "Averaged over polarisations, absorption reaches 1 per μm (10⁴ cm⁻¹) at 2.00 eV, which is 0.01 eV above the band gap of 2.00 eV, and 10 per μm at 2.19 eV. At 589 nm (2.10 eV) it is 2.4 per μm.", "The polarisations' onsets lie close together: their spread, from where one reaches 1 per μm to where all do, is 0.05 eV.", "Up to 9 eV, the mean ε₂, smoothed by 0.1 eV, has peaks of 4.2 at 2.3 eV and 0.96 at 5.0 eV.", "With the ions held, the mean permittivity is 3.04 in the static limit, for a long-wave index of 1.74 and a birefringence of 0.015. At 589 nm the mean refractive index is 2.39 (2.34 at 48° from a, 2.40 at 29° from c and 2.42 at 38° from b), with a birefringence of 0.073. That photon's energy lies above the direct gap, so the index there is the real part of a complex one, and can change fast with the wavelength. The mean index doesn't rise from 656 nm to 486, where it is 2.03 and 1.19, so it has no Abbe number.", "Sunlight (AM1.5G) offers 14.7 mA/cm² above the band gap of 2.00 eV, of which a film 500 nm thick on a mirror, with no reflection at its front, absorbs 14.0. With only the radiative loss of a perfect absorber with that gap, the film's efficiency would be 21.8%.", "The shift exceeds the gap that it corrects, so the strength of the absorption near the edge is uncertain. r²SCAN misplaces the f levels of Yb, so the transitions from or to them are unreliable.", "The remaining notes are on the crystal's structure and ground state.", "Spin–orbit coupling takes the ground state's density of states at the Fermi level from 0.00 to 1.27 per eV per atom."], "on_the_method": {"known_error": "Our tests don't cover a spectrum that fails its checks."}}, "run_times": {"this_property": ["HSE06 single point with band energies (24 atoms, 54 k-points, bands at 6 k-points): 4.1 min on 32 vCPUs (Intel Xeon).", "r²SCAN single point with independent-particle optics (24 atoms, 192 k-points, 174 bands, k·p interpolation between the k-points): 1.9 min on 16 vCPUs (Intel Xeon).", "r²SCAN single point with independent-particle optics (24 atoms, 192 k-points, 1 k-point for the optics, 38 empty bands): 67 s on 16 vCPUs (Intel Xeon).", "Together these used 3.0 vCPU-hours."]}}